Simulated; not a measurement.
{"formula": "Nb2NiTe5", "space_group": "Cmcm", "property": "relaxed structure and formation energy", "method": {"name": "r²SCAN+rVV10", "program": "dft", "known_error": "On layered crystals in our tests, it missed measured formation enthalpies by 0.08 eV per atom and volumes by 1.9% on average. Its competing phases and elements may have used any of our builds. Put on one zero, their energies agreed within 0.13 meV per atom in nine of ten, but about one magnetic run in fifty ended in another state."}, "notes": ["A learned potential took the relaxation's first steps, and DFT finished it. No distortion of lower symmetry was looked for, except any that an order of spins or orbitals brings, so the crystal may be unstable against one.", "The values with spin–orbit coupling rest on a further run, with no atom moved. All the others leave it out.", "The hull is built from a list of measured and predicted phases of these elements, in the same method. Most of those were relaxed by a learned potential and then loosely by DFT, which in a few left the potential's cell as it was.", "In our tests the cohesive energies of 22 transition metals missed by 0.4 eV per atom on average, and a compound carries its elements' errors in proportion.", "A label such as Te1 counts that element's sites, in the structure's order.", "The formation energy is relative to ferromagnetic fcc Ni, bcc Nb and trigonal Te.", "Our list of phases has no other structure of this formula, so none was compared."], "caution": "Some of these results are doubtful; see the notes after them.", "structure": {"cell": {"a": 3.628, "b": 14.136, "c": 16.729}, "sites": [["Ni", "4c", 0, 0.211, 0.25], ["Nb", "8f", 0, 0.2726, 0.6128], ["Te", "4c", 0, 0.8339, 0.25], ["Te", "8f", 0, 0.0853, 0.1456], ["Te", "8f", 0, 0.3584, 0.0446]], "relaxed_in": "r²SCAN+rVV10", "before_relaxation": {"source": "a guess, made by putting other elements into another crystal's structure, and relaxing or resizing it with learned potentials", "space_group": "Cmcm", "cell": {"a": 3.649, "b": 14.635, "c": 16.82}, "sites": [["Ni", "4c", 0, 0.2103, 0.25], ["Nb", "8f", 0, 0.2741, 0.6137], ["Te", "4c", 0, 0.8306, 0.25], ["Te", "8f", 0, 0.0889, 0.1445], ["Te", "8f", 0, 0.3539, 0.0456]]}}, "values": {"formation_energy_eV_per_atom": -0.472, "energy_above_hull_meV_per_atom": 8, "cohesive_energy_eV_per_atom": 4.34, "band_gap_eV": 0.0, "states_at_fermi_level_per_eV_per_atom": 0.24, "unenhanced_sommerfeld_coefficient_mJ_per_K2_per_mol_of_atoms": 0.57, "density_g_per_cm3": 6.83, "volume_Å3_per_atom": 26.81, "magnetic_order": "none", "formation_energy_with_spin_orbit_eV_per_atom": -0.468, "band_gap_with_spin_orbit_eV": 0.0, "states_at_fermi_level_with_spin_orbit_per_eV_per_atom": 0.27, "dimensions_of_bonding": 2, "is_polar": false, "nearest_neighbours_Å": {"Ni–Te": 2.49, "Nb–Te": 2.74}, "neighbours": {"Ni": "4 Te (2 at 2.49 and 2 at 2.51 Å) and 4 Nb at 2.93 Å", "Nb": "6 Te at 2.74 to 2.90 Å and 2 Ni at 2.93 Å [NbTe₆ octahedron, angles 80 to 103°]", "Te1": "2 Ni at 2.51 Å and 2 Nb at 2.74 Å", "Te2": "1 Ni at 2.49 Å and 2 Nb at 2.76 Å", "Te3": "3 Nb (2 at 2.83 and 1 at 2.90 Å)"}, "shortest_distances_of_other_pairs_Å": {"Ni–Ni": 3.63, "Nb–Nb": 3.63}, "lowest_mixture_of_other_formulas": [{"formula": "NbTe2", "space_group": "C2/m", "share_of_atoms": 0.525, "formation_energy_eV_per_atom": -0.547, "structure_is_from": "the Materials Project"}, {"formula": "NbNi2Te3", "space_group": "P2_1/m", "share_of_atoms": 0.3, "formation_energy_eV_per_atom": -0.421, "structure_is_by_analogy": true}, {"formula": "NbNiTe5", "space_group": "Cmcm", "share_of_atoms": 0.175, "formation_energy_eV_per_atom": -0.377, "structure_is_from": "the Materials Project"}], "energy_above_that_mixture_meV_per_atom": 8}, "notes_on_the_results": {"notes": ["The states at the Fermi level are averaged over about 0.1 eV. Its bands overlap so little that this average may be what gives it most of them, so they and the Sommerfeld coefficient are only rough.", "Through its 4 Te, Ni shares edges with 4 Nb, and corners with 2 Ni (Ni–Te–Ni 92°). Through its 6 Te, Nb shares edges with 2 Ni and 4 Nb, and a corner with 1 Nb (Nb–Te–Nb 113°).", "The strongest bonds, judged by their lengths, form layers, and the shortest contact between those is Te–Te at 3.96 Å.", "The relaxed crystal is itself among the listed phases, one built by analogy with a form of Ta₂NiSe₅.", "No lower state came from starting with parallel or opposed spins.", "It has no gap, as the valence and conduction bands overlap, by at least 0.08 eV.", "With spin–orbit coupling it has no gap, as the valence and conduction bands overlap by at least 0.15 eV. Without it there is none, as they overlap by at least 0.08 eV. The two overlaps come from different k-points, so a change in them needn't all be the coupling's."]}, "run_times": {"relaxation_and_ground_state": ["The learned potential PET-OMat, first guess at the structure, which DFT may not use (16 atoms): 6 s on 4 vCPUs (AMD EPYC).", "r²SCAN+rVV10 single point (16 atoms, 40 k-points, spin-polarised): 25 s on 4 vCPUs (AMD EPYC).", "r²SCAN+rVV10 single point, 7 runs (light settings): from 7 s (16 atoms, 96 k-points) to 42 s (32 atoms, 48 k-points, spin-polarised) on 16 vCPUs (AMD EPYC), summing to 2.4 min.", "r²SCAN+rVV10 relaxation, 2 runs (16 atoms): 20 s (96 k-points, 8 steps) and 22 s (324 k-points, 2 steps) on 16 vCPUs (AMD EPYC).", "r²SCAN+rVV10 single point with band energies, 3 runs (16 atoms, 225 k-points): from 14 s (bands at 36 k-points) to 28 s (bands at 126 k-points) on 16 vCPUs (AMD EPYC), summing to 59 s.", "r²SCAN+rVV10 single point with density of states (16 atoms, 40 k-points, 320-point k-mesh for the density of states): 24 s on 16 vCPUs (AMD EPYC).", "r²SCAN+rVV10+SOC single point with density of states (16 atoms, 40 k-points, 320-point k-mesh for the density of states): 49 s on 16 vCPUs (AMD EPYC).", "r²SCAN+rVV10+SOC single point with band energies (16 atoms, 40 k-points, bands at 13 k-points): 24 s on 16 vCPUs (AMD EPYC).", "Together these used 94 vCPU-minutes."]}}